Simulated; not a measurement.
{"formula": "ZrI2Br", "space_group": "Ama2", "property": "orbital make-up of the electronic states", "method": {"name": "r²SCAN+rVV10, with Löwdin's projections of the states", "program": "our DFT code", "known_error": "In our tests on 61 crystals, our DFT code and VASP agreed within 0.05 eV on a centre and 1 point on a share nine times in ten, but another choice of orbitals often changes a share by 10 to 60% of itself, and typically moves a centre by 0.1 eV, or by 0.3 for an early metal's d and 0.7 for a metal's p."}, "notes": ["Our DFT code projects the states on free atoms' orbitals, made orthogonal by Löwdin's method, and our own script averages over energy, so counts and shares are approximate.", "A shell's centre is the mean energy of the middle 80% of its filled states, over all its element's atoms, and its marks are the means around their 10% and 90% points. Its count includes its share of the bonds, so a formally empty shell has one too.", "Energies are from the Fermi level, and states are counted down to −17 eV. A shell may have gaps between its marks, so its centre is a mean and needn't be a level. Weight in a distant band can pull a mark far out, and the centre too.", "Densities of states are of both spins, and are converged to about 5%, except beside narrow peaks and in dips. Those at the Fermi level are averaged over about 0.1 eV, so beside a steep edge they take in its tail.", "The rest of the states lies in shells that aren't named, such as most elements' outer s, or in no orbital, as between the atoms. Most metals' empty p shells aren't projected on, so their neighbours' counts and shares take in part of that weight.", "These states are calculated without spin–orbit coupling, which would split Br 4p and I 5p.", "The remaining notes are on the crystal's structure and ground state.", "Without a U, r²SCAN+rVV10 can turn an insulating oxide or halide with moments into a metal.", "r²SCAN+rVV10 can give a metal moments that are too large, or that the real one lacks, and can choose the wrong order."], "caution": "The crystal's structure or ground state is in some doubt; see the notes after the results.", "values": {"filled_shells": {"Zr 4d": {"electrons_per_atom": 2.8, "centre_eV": -3.93, "lower_mark_eV": null, "upper_mark_eV": -0.8}, "I 5p": {"electrons_per_atom": 5.2, "centre_eV": -4.05, "lower_mark_eV": -5.5, "upper_mark_eV": -2.8}, "Br 4p": {"electrons_per_atom": 5.3, "centre_eV": -4.86, "lower_mark_eV": -5.9, "upper_mark_eV": -3.4}}, "states_at_the_fermi_level_per_eV_per_atom": 0.14, "mean_states_per_eV_per_atom_in_ranges_from_the_fermi_level": {"−1.5 to 0 eV": 0.13, "−0.3 to 0 eV": 0.099, "0 to 0.3 eV": 0.49, "0 to 1.5 eV": 0.74}, "shares_at_the_fermi_level_percent": {"Zr 4d": 75, "I 5p": 14, "Br 4p": 5, "the rest": 5}, "states_at_the_fermi_level_per_eV_per_atom_of_its_element": {"Zr 4d": 0.41, "I 5p": 0.039, "Br 4p": 0.028}}, "structure": {"cell": {"a": 6.42, "b": 7.265, "c": 12.362}, "sites": [["Zr", "4a", 0, 0, 0], ["I", "4b", 0.25, 0.1701, 0.1676], ["I", "4b", 0.25, 0.1663, 0.4945], ["Br", "4b", 0.25, 0.1436, 0.844]], "relaxed_in": "r²SCAN+rVV10", "starting_structure": "a calculated one from the Open Quantum Materials Database"}, "ground_state": {"method": "r²SCAN+rVV10", "program": "our DFT code", "energy_above_hull_meV_per_atom": 10, "magnetic_order": "antiferromagnetic", "kind_of_order_is_decided_in_this_method": false}, "notes_on_the_results": {"notes": ["Part of Zr 4d lies far down, among the s bands, which pull its lower mark down to −8.7 eV, so that isn't given as a value.", "Within 1.5 eV of the Fermi level the density of states, per eV and atom and averaged over about 0.1 eV, is highest (1.59) at +0.50 eV. It stays above half of that from +0.23 to +1.03 eV. Within 1.5 eV of the Fermi level it is lowest (0.064) at −0.05 eV.", "The remaining notes are on the crystal's structure and ground state.", "The magnetic order is undecided, since the lowest states are too close to rank with confidence."]}, "run_times": {"this_property": ["Our DFT code, r²SCAN+rVV10 single point with density of states (16 atoms, 90 k-points, 540-point k-mesh for the density of states, spin-polarised): 5.2 min on 16 vCPUs (Intel Xeon)."]}}